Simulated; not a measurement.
{"formula": "LiYF4", "space_group": "I4_1/a", "property": "the gap and the moments in a hybrid functional", "method": {"name": "a hybrid functional, starting from the crystal as relaxed in r²SCAN", "program": "dft", "settings": {"hybrid": "r2SCANh"}, "run_in": "r²SCANh", "as_run": ["The DFT code calculated the crystal as relaxed in r²SCAN, with no atom moved, in r²SCANh, which has 10% exact exchange at every range, with the rest of exchange and correlation from r²SCAN."], "in_general": "Bands and any moments are made self-consistent in the hybrid from the ground state's magnetic order, with atoms held and without spin–orbit coupling. The less a crystal screens, the more exact exchange it needs. In our tests against 125 nonmagnetic solids' measured gaps, HSE06 was mostly nearer where PBE0 gave under 5 eV, which averaged 0.5 too wide. PBE0 was nearer above. Beyond 6.5 eV both fell short. The DFT code gives the levels and the moments, and our own scripts find the band edges among them."}, "notes": ["The DFT code calculated the crystal as relaxed in r²SCAN, with no atom moved, in r²SCANh, which has 10% exact exchange at every range, with the rest of exchange and correlation from r²SCAN."], "values": {"band_gap_by_r²SCANh_in_eV": 9.98}, "structure": {"origin_choice": 2, "cell": {"a": 5.158, "c": 10.728}, "sites": [["Li", "4a", 0, 0.25, 0.125], ["Y", "4b", 0, 0.25, 0.625], ["F", "16f", 0.1636, 0.0306, 0.7941]], "relaxed_in": "r²SCAN", "starting_structure": "a measured one from the Crystallography Open Database"}, "notes_on_the_results": {"notes": ["Band gap (r²SCANh): 9.98 eV, indirect, from the zone-boundary point k = (0, 0, 1) to Γ. The least direct gap is 10.01 eV, at Γ. r²SCAN's own gap is 8.92 eV, and its least direct gap is 8.96 eV. Here k is in the reciprocal axes of the conventional cell."]}, "run_times": {"this_calculation": ["r²SCANh single point with band energies (12 atoms, 32 k-points, bands at 5 k-points): 16 s on 16 vCPUs (AMD EPYC)."]}}